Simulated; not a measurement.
{"formula": "LiMg(NH3)2(BH4)3", "space_group": "P6_3/m", "property": "Bader charges", "method": {"name": "r²SCAN, with Bader's analysis of the density", "program": "our DFT code", "known_error": "In our tests on over 100 crystals, our DFT code's and VASP's mean charges of an element differed by 0.01 e in the median, and by about 0.3 e at most, in perchlorates, where our DFT code's match a calculation with all the electrons."}, "notes": ["Sites are numbered by element in the order of the structure's list, and are given only where an element's atoms differ by 0.05 e or more.", "A Bader charge is not an oxidation state: in a salt it's usually smaller, and in an alloy it also counts how the atoms share the space.", "Our own script averages the atoms' charges, and gives any maximum of the density on a bond between two like atoms of a non-metal or metalloid to those atoms.", "The remaining notes are on the crystal's structure and ground state.", "The gap in r²SCAN is typically 20 to 30% too narrow, by our tests."], "values": {"mean_charges_e": {"Li": 0.91, "Mg": 1.74, "B": 1.81, "N": -1.27, "H": -0.31}, "charges_of_unlike_sites_e": {"H1": -0.68, "H2": -0.67, "H3": -0.67, "H4": 0.42}, "mean_basin_volumes_Å3": {"Li": 3.9, "Mg": 5.2, "B": 3.7, "N": 17.6, "H": 8.3}}, "structure": {"cell": {"a": 7.776, "c": 7.846}, "sites": [["Li", "2b", 0, 0, 0], ["Mg", "2c", "1/3", "2/3", 0.25], ["B", "6h", 0.0566, 0.3061, 0.25], ["N", "4f", "1/3", "2/3", 0.5205], ["H", "6h", 0.0313, 0.4497, 0.25], ["H", "6h", 0.1247, 0.7675, 0.25], ["H", "12i", 0.0223, 0.7882, 0.6216], ["H", "12i", 0.2271, 0.6922, 0.5698]], "relaxed_in": "r²SCAN", "starting_structure": "a calculated one from the Alexandria database"}, "ground_state": {"method": "r²SCAN", "program": "our DFT code", "energy_above_hull_meV_per_atom": 0, "magnetic_order": "none"}, "run_times": {"this_property": ["Our DFT code, r²SCAN single point with Bader charges (50 atoms, 5×5×5 k-mesh): 13 s on 16 vCPUs (Intel Xeon)."]}}